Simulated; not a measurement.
{"formula": "Y3Zr3Rh9Si2", "space_group": "P-62m", "property": "relaxed structure and formation energy", "method": {"name": "r²SCAN", "program": "dft", "known_error": "On alloys and other crystals with few anions or none in our tests, it missed measured formation enthalpies by 0.05 eV per atom and volumes by 1.5% on average. Its competing phases and elements may have used any of our builds. Put on one zero, their energies agreed within 0.13 meV per atom in nine of ten, but about one magnetic run in fifty ended in another state."}, "notes": ["A learned potential took the relaxation's first steps, and DFT finished it. No distortion of lower symmetry was looked for, except any that an order of spins or orbitals brings, so the crystal may be unstable against one.", "The hull is built from a list of measured and predicted phases of these elements, in the same method. Most of those were relaxed by a learned potential and then loosely by DFT, which in a few left the potential's cell as it was.", "In our tests the cohesive energies of 22 transition metals missed by 0.4 eV per atom on average, and a compound carries its elements' errors in proportion.", "The states at the Fermi level are averaged over about 0.1 eV.", "A label such as Rh1 counts that element's sites, in the structure's order.", "The formation energy is relative to hcp Y (ferromagnetic in r²SCAN, unlike the real metal; the moments lower that metal by about 40 meV per Y atom), ω-Zr (lower in r²SCAN than its usual form), fcc Rh and diamond Si.", "Our list of phases has no other structure of this formula, so none was compared."], "structure": {"cell": {"a": 9.844, "c": 3.499}, "sites": [["Y", "3f", 0.4111, 0, 0], ["Zr", "3f", 0.7708, 0, 0], ["Rh", "3g", 0.1638, 0, 0.5], ["Rh", "6k", 0.1867, 0.705, 0.5], ["Si", "2c", "1/3", "2/3", 0]], "relaxed_in": "r²SCAN", "before_relaxation": {"source": "a guess, made by putting other elements into another crystal's structure, and relaxing or resizing it with learned potentials", "space_group": "P-62m", "cell": {"a": 9.836, "c": 3.501}, "sites": [["Y", "3f", 0.411, 0, 0], ["Zr", "3f", 0.7706, 0, 0], ["Rh", "3g", 0.1662, 0, 0.5], ["Rh", "6k", 0.1861, 0.7055, 0.5], ["Si", "2c", "1/3", "2/3", 0]]}}, "values": {"formation_energy_eV_per_atom": -1.0, "energy_above_hull_meV_per_atom": 0, "cohesive_energy_eV_per_atom": 6.16, "band_gap_eV": 0.0, "states_at_fermi_level_per_eV_per_atom": 0.28, "unenhanced_sommerfeld_coefficient_mJ_per_K2_per_mol_of_atoms": 0.66, "density_g_per_cm3": 8.61, "volume_Å3_per_atom": 17.27, "magnetic_order": "none", "dimensions_of_bonding": 3, "is_polar": false, "nearest_neighbours_Å": {"Rh–Si": 2.41, "Zr–Rh": 2.67, "Y–Si": 2.97}, "neighbours": {"Y": "2 Si at 2.97 Å, 10 Rh (2 at 3.00, 4 at 3.08 and 4 at 3.16 Å), 2 Y at 3.50 Å and 3 Zr (2 at 3.51 and 1 at 3.54 Å)", "Zr": "8 Rh (4 at 2.67 and 4 at 2.84 Å), 2 Zr at 3.50 Å and 3 Y (2 at 3.51 and 1 at 3.54 Å)", "Rh1": "4 Zr at 2.67 Å, 4 Rh (2 at 2.79 and 2 at 3.02 Å) and 2 Y at 3.00 Å", "Rh2": "2 Si at 2.41 Å (93° apart), 2 Zr at 2.84 Å, 3 Rh (2 at 2.88 and 1 at 3.02 Å) and 4 Y (2 at 3.08 and 2 at 3.16 Å)", "Si": "6 Rh at 2.41 Å and 3 Y at 2.97 Å"}, "shortest_distances_of_other_pairs_Å": {"Si–Si": 3.5, "Zr–Si": 3.9}, "lowest_mixture_of_other_formulas": [{"formula": "YRh2Si", "space_group": "Cmcm", "share_of_atoms": 0.471, "formation_energy_eV_per_atom": -1.097, "structure_is_by_analogy": true}, {"formula": "Zr3Rh4", "space_group": "R-3", "share_of_atoms": 0.412, "formation_energy_eV_per_atom": -0.875, "structure_is_from": "Alexandria"}, {"formula": "YRh", "space_group": "Pm-3m", "share_of_atoms": 0.118, "formation_energy_eV_per_atom": -0.874, "structure_is_from": "the Materials Project"}], "energy_above_that_mixture_meV_per_atom": -21}, "notes_on_the_results": {"notes": ["The relaxed crystal is itself among the listed phases, one built by analogy with a form of Ho₃Rh₉Sn₃Si₂.", "No lower state came from starting with parallel spins.", "Its electrons could fill whole bands, but these overlap the next by at least 1.80 eV."]}, "run_times": {"relaxation_and_ground_state": ["The learned potential PET-MAD, first guess at the structure, which DFT may not use (17 atoms): 10 s on 4 vCPUs (Intel Xeon).", "r²SCAN single point, 5 runs (17 atoms): from 20 s (160 k-points, light settings) to 40 s (160 k-points, spin-polarised, light settings) on 4 vCPUs (AMD EPYC), summing to 2.8 min.", "r²SCAN relaxation (17 atoms, 176 k-points, 5 steps): 25 s on 16 vCPUs (AMD EPYC).", "r²SCAN single point with band energies (17 atoms, 176 k-points, bands at 104 k-points): 26 s on 16 vCPUs (AMD EPYC).", "Together these used 26 vCPU-minutes."]}}